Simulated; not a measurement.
{"formula": "Fr2LiCoF6", "space_group": "C2/m", "property": "orbital make-up of the electronic states", "method": {"name": "r²SCAN+U (U = 2.3 eV on Co), with Löwdin's projections of the states", "program": "our DFT code", "known_error": "In our tests on eleven compounds of Cr to Ni, VASP's U, which acts on other orbitals than our DFT code's, gave the d states 1 to 9 points more of the valence edge, in one made the lowest empty state another band's, and moved the d states' centre up by up to 0.4 eV and the anion's p down by up to 0.6 in the five where those were compared, while another choice of orbitals often changes a share by 10 to 60% of itself."}, "notes": ["Our DFT code projects the states on free atoms' orbitals, made orthogonal by Löwdin's method, and our own script averages over energy, so counts and shares are approximate.", "A shell's centre is the mean energy of the middle 80% of its filled states, over all its element's atoms, and its marks are the means around their 10% and 90% points. Its count includes its share of the bonds, so a formally empty shell has one too.", "What a shell has below the lowest energy that is counted, as in the 2s bands of N, O and F, is left out, so its count can be short.", "Energies are from the valence-band top, and states are counted down to −12 eV. A shell may have gaps between its marks, so its centre is a mean and needn't be a level. Weight in a distant band can pull a mark far out, and the centre too.", "The U lowers the filled states of the shell that it acts on and raises the empty ones, so these figures depend on its size.", "The shares of the highest filled and the lowest empty state are means over any states that are degenerate with them. Those within 0.3 eV can differ, since a flatter band nearby can outweigh that state.", "The rest of the states lies in shells that aren't named, such as most elements' outer s, or in no orbital, as between the atoms. Most metals' empty p shells aren't projected on, so their neighbours' counts and shares take in part of that weight.", "The values leave out spin–orbit coupling.", "The remaining notes are on the crystal's structure and ground state.", "Nearly all the compounds of Fr from which the hull is built are copies of like elements' compounds, so a missing competing phase is likelier than usual.", "In our tests on five chlorides and bromides, the gap in r²SCAN with a U was up to 1.5 eV too narrow. We have tested no fluoride, whose gap may be several eV too narrow.", "r²SCAN+U can choose the wrong magnetic order, or give one to a crystal that really has none.", "With a U, an order of the d orbitals can distort a crystal far more than it really does."], "caution": "The crystal's structure or ground state is in some doubt; see the notes after the results.", "values": {"filled_shells": {"Co 3d": {"electrons_per_atom": 6.6, "centre_eV": -4.37, "lower_mark_eV": -6.3, "upper_mark_eV": -0.5}, "F 2p": {"electrons_per_atom": 5.7, "centre_eV": -1.91, "lower_mark_eV": -4.0, "upper_mark_eV": -0.8}}, "shares_within_0.3_eV_of_the_valence_band_top_percent": {"F 2p": 58, "Co 3d": 38, "the rest": 4}, "shares_within_0.3_eV_of_the_conduction_band_bottom_percent": {"Co 3d": 87, "F 2p": 12, "the rest": 1}, "shares_of_the_highest_filled_state_percent": {"F 2p": 50, "Co 3d": 45, "the rest": 5}, "shares_of_the_lowest_empty_state_percent": {"Co 3d": 88, "F 2p": 11, "the rest": 1}}, "structure": {"cell": {"a": 11.562, "b": 6.064, "c": 10.391, "beta": 108.44}, "sites": [["Fr", "4i", 0.1385, 0, 0.3867], ["Fr", "4i", 0.2694, 0, 0.854], ["Li", "4i", 0.4599, 0, 0.221], ["Co", "2a", 0, 0, 0], ["Co", "2d", 0, 0.5, 0.5], ["F", "4i", 0.1643, 0, 0.0977], ["F", "4i", 0.3986, 0, 0.6215], ["F", "8j", 0.0306, 0.2386, 0.8822], ["F", "8j", 0.098, 0.2896, 0.622]], "relaxed_in": "r²SCAN+U (U = 2.3 eV on Co)", "starting_structure": "a guess, made by putting other elements into another crystal's structure, with its cell estimated from like compounds, by learned potentials and a fit to DFT's volumes"}, "ground_state": {"method": "r²SCAN+U", "program": "our DFT code", "energy_above_hull_meV_per_atom": 10, "magnetic_order": "ferrimagnetic", "kind_of_order_is_decided_in_this_method": false}, "notes_on_the_results": {"notes": ["The remaining notes are on the crystal's structure and ground state.", "The crystal's relaxation began in space group R-3m with 20 atoms in the primitive cell, and didn't keep that symmetry.", "The magnetic order is undecided, since the lowest states are too close to rank with confidence. Its opposed Co moments are equal, as in an antiferromagnet, and it counts as ferrimagnetic only because no symmetry relates their sites.", "The electrons with a U may settle in several states, and this is the lowest that a search found in this cell."]}, "run_times": {"this_property": ["Our DFT code, r²SCAN+U single point with density of states (20 atoms, 75 k-points, 726-point k-mesh for the density of states, spin-polarised): 3.1 min on 16 vCPUs (Intel Xeon)."]}}